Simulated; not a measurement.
{"formula": "Ce4Mo4Al7C3", "space_group": "P-1", "property": "magnetic moments under pressure", "method": {"name": "r²SCAN, from cells of slightly less and more volume with the shape and atoms relaxed, at 0 K", "program": "dft", "known_error": "In our tests of r²SCAN on three strongly magnetic metals, the net moment's fall with pressure was within 12% of the measured one in two of them, but three times too small in YFe₂, and in 29 crystals whose d ln m/d ln V was 1 or more, another meta-GGA found no magnetic order in half, and typically differed by a factor of two in the rest."}, "notes": ["The remaining notes are on the crystal's structure and ground state.", "r²SCAN leaves the 4f electron of trivalent Ce at the Fermi level, which can make an insulator a metal. A partly filled 4f shell has several states in r²SCAN, and a calculation can end in one that is up to 0.1 eV per atom above the lowest.", "r²SCAN can give a metal moments that are too large, or that the real one lacks, and can choose the wrong order."], "caution": "The crystal's structure or ground state is in some doubt; see the notes after the results.", "structure": {"cell": {"a": 5.556, "b": 5.592, "c": 11.664, "alpha": 81.25, "beta": 85.92, "gamma": 60.23}, "sites": [["Ce", "2i", 0.3336, 0.3515, 0.9608], ["Ce", "2i", 0.3414, 0.4529, 0.6476], ["Mo", "2i", 0.0104, 0.8558, 0.4076], ["Mo", "2i", 0.3284, 0.2087, 0.4136], ["Al", "1a", 0, 0, 0], ["Al", "2i", 0.1657, 0.1015, 0.209], ["Al", "2i", 0.1672, 0.5921, 0.2074], ["Al", "2i", 0.3378, 0.9041, 0.791], ["C", "1g", 0, 0.5, 0.5], ["C", "2i", 0.3257, 0.8458, 0.5003]], "relaxed_in": "r²SCAN", "starting_structure": "a calculated one from the Open Quantum Materials Database"}, "values": {"log_moment_slope_with_log_volume": 3.49, "hydrostatic_bulk_modulus_GPa": 106}, "ground_state": {"method": "r²SCAN", "program": "dft", "energy_above_hull_meV_per_atom": 0, "magnetic_order": "ferromagnetic", "kind_of_order_is_decided_in_this_method": false}, "notes_on_the_results": {"notes": ["With 2% less and more volume (steps of 0.02 in ln V), and the shape and atoms relaxed, in the same magnetic order, the pressure changes by +2.22 and −2.03 GPa, which is a bulk modulus of 106 GPa. Each 1% of volume changes a by 0.31%, b by 0.32% and c by 0.37%, and the angles too.", "The integral of the spin density's size, which is 0.15 μB per atom, changes by −7.18% when squeezed and by +6.80% when stretched, so d ln m/d ln V is 3.49. The net moment changes by −0.182 and +0.173 μB per formula unit.", "The remaining notes are on the crystal's structure and ground state.", "The magnetic order is undecided, since the lowest states are too close to rank with confidence."]}, "run_times": {"this_property": ["r²SCAN relaxation in a fixed cell, 7 runs (18 atoms, 324 k-points, spin-polarised): from 14 min (4 steps) to 32 min (8 steps) on 16 vCPUs (AMD EPYC), summing to 2.7 h.", "r²SCAN relaxation in a fixed cell, 2 runs (18 atoms, 324 k-points, spin-polarised): 29 min (3 steps) and 31 min (4 steps) on 32 vCPUs.", "r²SCAN relaxation in a fixed cell, with its SCF unconverged, 2 runs (18 atoms, 324 k-points, spin-polarised): 11 to 12 min each on 16 vCPUs (AMD EPYC).", "Together these used 80 vCPU-hours."]}}